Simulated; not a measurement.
{"formula": "LiCu2F6", "space_group": "P4_2/mnm", "property": "band gap and magnetic moments under pressure", "method": {"name": "r²SCAN, from cells of slightly less and more volume with the shape and atoms relaxed, at 0 K", "program": "dft", "known_error": "In our tests of r²SCAN on nine mostly stiff crystals without moments, the gap's dE/d ln V was on average 1.0 eV from the measured one and its dE/dP 7 meV per GPa, though a soft crystal's error per GPa can be many times that, and those tests say nothing of a magnet's slopes."}, "notes": ["The remaining notes are on the crystal's structure and ground state.", "r²SCAN can choose the wrong magnetic order, or give one to a crystal that really has none."], "caution": "Some of these results are doubtful; see the notes after them.", "values": {"gap_slope_with_pressure_meV_per_GPa": -3.6, "gap_slope_with_log_volume_eV": 0.3, "least_direct_gap_slope_with_log_volume_eV": -0.12, "log_moment_slope_with_log_volume": -0.03, "hydrostatic_bulk_modulus_GPa": 84.8}, "structure": {"cell": {"a": 4.625, "c": 8.86}, "sites": [["Li", "2a", 0, 0, 0], ["Cu", "4e", 0, 0, 0.3318], ["F", "4f", 0.3101, 0.3101, 0], ["F", "8j", 0.3022, 0.3022, 0.3264]], "relaxed_in": "r²SCAN", "starting_structure": "a calculated one from the Materials Project"}, "ground_state": {"method": "r²SCAN", "program": "dft", "energy_above_hull_meV_per_atom": 0, "band_gap_eV": 0.36, "magnetic_order": "antiferromagnetic"}, "notes_on_the_results": {"notes": ["With 1% less and more volume (steps of 0.01 in ln V), and the shape and atoms relaxed, in the same magnetic order, the pressure changes by +0.87 and −0.82 GPa, which is a bulk modulus of 84.8 GPa. Each 1% of volume changes a by 0.40% and c by 0.20%.", "The r²SCAN gap changes by −3 meV when squeezed and by +3 meV when stretched, so dE/d ln V is 0.30 eV and dE/dP is −3.6 meV per GPa.", "The least direct gap changes by +1 meV when squeezed and by −1 meV when stretched, so its dE/d ln V is −0.12 eV and its dE/dP is 1.4 meV per GPa.", "The integral of the spin density's size, which is 0.31 μB per atom, changes by +0.03% when squeezed and by −0.03% when stretched, so d ln m/d ln V is −0.03.", "A slope of under 1 eV in the volume is within the method's error, so even its sign is unsure.", "The remaining notes are on the crystal's structure and ground state.", "Learned potentials relaxed some other structures of this formula and put them higher, and DFT didn't calculate them, so one may still be lower.", "In its magnetic order, a distortion strains the crystal by up to 1.8% and shifts atoms by up to 0.02 Å, which is averaged out in the structure that is given.", "Without a U, the gap in r²SCAN of a compound with moments on an open d shell can be several times too narrow."]}, "run_times": {"this_property": ["r²SCAN relaxation in a fixed cell, 6 runs (36 atoms, 96 k-points, spin-polarised): from 29 s (1 step) to 81 s (5 steps) on 16 vCPUs (Intel Xeon), summing to 5.8 min.", "r²SCAN single point with band energies, 3 runs (36 atoms, 96 k-points, spin-polarised): from 40 s (bands at 50 k-points) to 48 s (bands at 51 k-points) on 16 vCPUs (Intel Xeon), summing to 2.1 min.", "Together these used 2.1 vCPU-hours."]}}